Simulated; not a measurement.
{"step": "SiH4* → SiH3* + H*", "covered_by": "O*, 18 in the cell, or 14.5 a nm²", "face": "tetragonal WSi₂(112)", "about": "Part of a network of reactions for the thermal atomic layer deposition of WSi2 on itself. The slab was cut from the crystal at rev-vdW-DF2's lattice (a = 3.226, c = 7.858 Å), and is 8.4 Å thick, with its lowest 57% of atoms held and Si outermost. In rev-vdW-DF2 it had the lowest surface energy of 19 endings of 9 low-index faces that aren't polar, each in its smallest cell, at chemical potentials midway between those of the film's equilibria with its two neighbouring solids. In rev-vdW-DF2's tests of this slab with Cl, CO and an adatom, a finer k-mesh than the energies' moved an energy of adsorption by up to 0.005 eV (0.3%), a wider cell (where the site was the same) by 0.04 eV (2.4%), and more held layers by 0.09 eV (5.5%), where the percentages are of those energies' mean size. Its outer atoms shift off their symmetric places, in patterns that lie within 0.02 eV a cell of one another. The film is taken to be this form of the crystal, though it may grow in another, or be amorphous.", "method": "Plane-wave PAW DFT in our DFT code. rev-vdW-DF2 made the structures and vibrations, from starts that learned potentials proposed, and r²SCAN+rVV10, optB88-vdW and RPBE are single points on those structures. optB88-vdW is close kin to rev-vdW-DF2, so their agreement shows little. RPBE has no dispersion, so it binds large fragments too weakly, to the slab and to each other. A star marks what is adsorbed. Energies are electronic, with no zero-point energy unless they say so. PET-MAD ran with D3 dispersion. The slab is W24Si60, with its lowest 48 atoms held, in a cell of 1.24 nm² by 25 Å, with a dipole correction. Its k-mesh is 2×2 shifted for structures and 3×3 for energies, which are extrapolated from a Gaussian smearing of 0.2 eV. Each energy had a search for lower electronic states. rev-vdW-DF2's also tested for a magnet, and the other methods have spin only where it found one. In a bond or a structure the slab's atoms are marked (s) and the layer's (l), and z is from the slab's highest atom under the layer alone. Atoms count as bonded within 1.22 times the sum of their covalent radii plus 0.1 Å, and hollows of different stacking aren't told apart. Wavenumbers are with the slab held still, so by the reduced mass the stretch of a bond to one of its atoms is too low, by up to about half where that atom is much the lighter. The layer is held still too, so the stretch of a heavy atom's bond to one of its light atoms can be several times too low. The layer's copies are spectators, and whatever the equation names is added to them. Every structure has that same count, which stay whole on the slab but are arranged anew, and its energy is taken against the layer alone, as its own search arranged it, which needn't be the lowest way. What is added can squeeze the spectators into the rest of a small cell, which can cost more than on a wide face at this coverage. Only a metal atom that is added, bare or in a complex, may bond to spectators, and not if one of its ligands is their like. Any other bond to one counts as another species, and so as another step. Whether such a layer would form, or last at a process's temperature, isn't tested here. Each reactant and product is at its lowest found, in a cell of its own with the whole layer. But SiH4* was sought by landing the free molecule, so a lower form may lie behind a barrier. A path may pass through such a form, and the values still count from the given one.", "the_layer_alone_in_rev-vdW-DF2": {"copies_by_their_bonds": {"O to 2 Si": 12, "O to 1 Si and 1 W": 3, "O to 2 Si and 1 W": 3}, "copies_under_a_slab_atom": 3, "it_rebuilds_the_face": "It moves atoms of the slab by up to about 1.5 Å."}, "search": "The learned potential PET-MAD began 18 scans and 40 guesses with the bonds half made, tried tops in 64 further arrangements of the spectators, and refined the lowest. DFT tried 1 of its lowest paths, and a lower one may exist. Moves between sites, of the spectators too, are taken to be faster than the step.", "known_errors": ["Against 15 barriers of small molecules on Ru, Rh, Ir and NiAl, derived from measurements (three are those of functionals that match molecular beams, one of them RPBE), the mean absolute error was 0.41 eV (46% of the mean size) in rev-vdW-DF2, 0.50 (55%) in r²SCAN+rVV10, 0.35 (39%) in optB88-vdW and 0.16 (18%) in RPBE. On average rev-vdW-DF2 put the 7 from the gas 0.56 eV (77%) too low, the 5 splittings on the surface 0.29 eV (31%) too low and the 3 recombinations 0.28 eV (22%) too high. In rev-vdW-DF2, 29 differences between them of over 0.2 eV (0.87 on average) were 58% off, and 86% had the right sign. So rev-vdW-DF2 missed our pass mark (0.2 eV and 25%, with differences under 50% off and 85% right in sign). RPBE met it. Trends between faces are barely tested. No measured case had a halogen, a precursor or a large ligand, or was on Mo or a silicide.", "That check is of clean faces. Among spectators only two values were checked, water's binding among O on Ru and CO's barrier to burning among O on Rh (with 0.44 of a layer, against the measured 0.5), and the mean absolute error was 0.18 eV (20% of the mean size) in rev-vdW-DF2, 0.33 (37%) in r²SCAN+rVV10, 0.18 (21%) in optB88-vdW and 0.27 (30%) in RPBE. These are too few for a pass.", "A lower arrangement may exist. A fragment that is no step's reactant has seldom had such a start.", "Of 161 random states and tops on covered faces, a search twice as long from another seed found one lower by over 0.1 eV for 29 (18%), by 1.12 eV at most, and only a higher one for 25. It found one for 1 of the 2 that had none.", "In 14 random cases with no spin in the narrower cells, VASP's r²SCAN+rVV10 gave the saddles' heights over their two ends within 0.008 eV of this program's on average (1.0% of their mean size), and 0.04 eV at worst."], "outcome": "The top is a saddle that was converged on DFT's forces, with a negative curvature along its mode. DFT relaxations from its two sides gave the structures before and after it. Those could stop at 0.05 eV/Å, so either may be a shelf and no true minimum.", "top_above_the_reactants_eV": {"covered": {"rev-vdW-DF2": 2.16, "r²SCAN+rVV10": 2.26, "optB88-vdW": 2.37, "RPBE": 2.5, "range": "0.34 eV, 15% of their mean size (0.21 eV without RPBE)"}, "clean": {"rev-vdW-DF2": 0.45, "r²SCAN+rVV10": 0.38, "optB88-vdW": 0.55, "RPBE": 0.59}}, "top_above_the_free_molecule_eV": {"covered": {"rev-vdW-DF2": 1.82, "r²SCAN+rVV10": 1.88, "optB88-vdW": 1.95, "RPBE": 2.64, "range": "0.82 eV, 40% of their mean size (0.13 eV without RPBE)", "signs": "agree"}, "clean": {"rev-vdW-DF2": 0.22, "r²SCAN+rVV10": 0.15, "optB88-vdW": 0.27, "RPBE": 0.7}}, "top_above_the_products_eV": {"covered": {"rev-vdW-DF2": 2.23, "r²SCAN+rVV10": 2.56, "optB88-vdW": 2.24, "RPBE": 2.36, "range": "0.33 eV, 14% of their mean size (0.33 eV without RPBE)"}, "clean": {"rev-vdW-DF2": 1.62, "r²SCAN+rVV10": 1.74, "optB88-vdW": 1.7, "RPBE": 1.77}}, "reaction_energy_eV": {"covered": {"rev-vdW-DF2": -0.08, "r²SCAN+rVV10": -0.3, "optB88-vdW": 0.13, "RPBE": 0.13, "range": "0.43 eV, 269% of their mean size (0.43 eV without RPBE)", "signs": "differ"}, "clean": {"rev-vdW-DF2": -1.17, "r²SCAN+rVV10": -1.36, "optB88-vdW": -1.15, "RPBE": -1.18}}, "rise_of_the_top_from_the_clean_face_eV": {"rev-vdW-DF2": 1.59, "r²SCAN+rVV10": 1.73, "optB88-vdW": 1.67, "RPBE": 1.95, "range": "0.36 eV, 21% of their mean size (0.14 eV without RPBE)", "signs": "agree"}, "rates": {"about": "By transition-state theory, at kT/h over the highest in free energy of the top and the two sides, with no tunnelling, diffusion or count of equivalent paths. Where two fragments meet, a constant is per site, and is to be multiplied by both coverages. The adsorbate's atoms vibrate harmonically on a rigid slab, with imaginary modes and those under 50 cm⁻¹ raised to that, which understates the entropy of what is loosely bound. They leave out the layer's own vibrations and the entropy of its arrangements.", "°C": [200, 300, 400], "forward": {"rev-vdW-DF2_zero_point_change_to_the_top_eV": -0.04, "rev-vdW-DF2_prefactor_over_the_top_at_300_°C_per_s": "7.5e+11", "log10_rate_constant_per_s": {"rev-vdW-DF2": [-10.7, -6.7, -4.0], "r²SCAN+rVV10": [-11.8, -7.6, -4.7], "optB88-vdW": [-12.9, -8.6, -5.6], "RPBE": [-14.3, -9.7, -6.5], "range": [3.6, 3.0, 2.5], "range_without_RPBE": [2.2, 1.9, 1.6]}}, "backward": {"rev-vdW-DF2_zero_point_change_to_the_top_eV": 0.0, "rev-vdW-DF2_prefactor_over_the_top_at_300_°C_per_s": "4.4e+12", "log10_rate_constant_per_s": {"rev-vdW-DF2": [-11.1, -7.0, -4.0], "r²SCAN+rVV10": [-14.5, -9.8, -6.4], "optB88-vdW": [-11.1, -7.0, -4.0], "RPBE": [-12.5, -8.1, -5.0], "range": [3.4, 2.8, 2.4], "range_without_RPBE": [3.4, 2.8, 2.4]}}, "from_the_gas": {"about": "Of an ideal gas that is trapped at every collision, and then either leaves or takes this step, on 15 sites a nm². It assumes a free way to where the path begins, which may be a ready hole in the layer, so the real chance may be orders of magnitude lower.", "collisions_per_site_and_s_at_10_Pa": [14000.0, 13000.0, 12000.0], "log10_chance_per_collision_if_the_way_in_is_free": {"rev-vdW-DF2": [-22.7, -19.1, -16.7], "r²SCAN+rVV10": [-23.3, -19.7, -17.1], "optB88-vdW": [-24.0, -20.3, -17.6], "RPBE": [-31.5, -26.4, -22.9], "range": [8.8, 7.3, 6.2], "range_without_RPBE": [1.3, 1.2, 0.9]}}}, "in_rev-vdW-DF2": {"apart": {"SiH4*": "H to 1 Si", "H*": "H to 1 W", "SiH3*": "Si to 1 Si"}, "along_the_path": {"before": {"eV_against_the_top_on_the_structures_mesh": -0.42, "parting_Si1–H3_Å": 1.55, "bonded": "H to 1 Si"}, "top": {"eV_against_the_top_on_the_structures_mesh": 0.0, "parting_Si1–H3_Å": 1.72, "bonded": "Si to 1 Si; H to 1 Si"}, "after": {"eV_against_the_top_on_the_structures_mesh": -0.21, "parting_Si1–H3_Å": 2.27, "bonded": "Si to 1 Si; H to 1 Si"}}, "at_the_top": {"bonds_to_the_slab_Å": {"Si1–Si(s)": [2.84], "H3–Si(s)": [1.62]}, "own_bonds_Å": {"Si1–H2": 1.5, "Si1–H3": 1.72, "Si1–H4": 1.49, "Si1–H5": 1.49}, "bader_charge_e": -0.17, "bader_charges_e": {"Si1": 2.33, "H2": -0.61, "H3": -0.67, "H4": -0.61, "H5": -0.62}, "work_function_eV": {"the_layer_alone": 6.02, "with_it": 5.78}, "wavenumbers_cm-1": "159i 89 164 187 438 445 687 805 859 894 984 1614 2113 2151 2177", "to_the_nearest_spectators_Å": ["H3–O(l) 2.64", "H2–O(l) 2.88", "H2–O(l) 3.19"], "structure_Å": "Si1 0.00 0.00 1.45; H2 -1.45 -0.22 1.12; H3 1.59 0.14 0.80; H4 0.45 -1.15 2.28; H5 0.16 1.34 2.09; Si(s) -0.35 0.65 -1.29; Si(s) 2.75 -0.43 -0.18; O(l) 4.05 -0.82 0.77; O(l) -3.93 0.69 -0.02; O(l) -3.99 -1.99 0.41"}}, "notes": ["SiH4* is bound differently on the clean face (no bond to the slab), so the two faces' values are of unlike states.", "The two faces' tops are bound in unlike ways, so their difference includes a change of path.", "In RPBE the reactant lies above the free molecule at this structure, so barriers and rates from that state mean little there."], "doubts": ["Some of these results are doubtful; see the notes after them."], "notes_on_the_results": {"doubts": ["SiH4*, with the layer, moves an atom of the slab by about 1.7 Å, so it doesn't simply lie on the face as that was cut.", "H*, with the layer, moves an atom of the slab by about 1.62 Å, so it doesn't simply lie on the face as that was cut.", "SiH3*, with the layer, moves an atom of the slab by about 1.66 Å, so it doesn't simply lie on the face as that was cut.", "In rev-vdW-DF2 2 of 3 starts of SiH3* on the clean face didn't stay as they were. The lowest of those became SiH2* + H*, 0.44 eV below the given state, which may be short-lived.", "The top, with the layer, moves an atom of the slab by about 1.83 Å, so it doesn't simply lie on the face as that was cut."]}, "run_times": ["a search for a fragment's layers with the learned potential PET-MAD (113 atoms): 4,256 s on 16 vCPUs (AMD EPYC).", "anneals by molecular dynamics, and relaxations with a learned potential, and not DFT (102 atoms): 132 s on one shared H100.", "relaxations with a learned potential, and not DFT (102 atoms): 3 s on one shared H100.", "rev-vdW-DF2 relaxation of a slab in our DFT code, 4 runs (102 atoms): 80 to 181 s each on 16 vCPUs (AMD EPYC, Intel Xeon).", "rev-vdW-DF2 single point on a slab in our DFT code, with a search for lower electronic states, 3 runs (102 to 107 atoms): 31 to 380 s each on 16 vCPUs (AMD EPYC).", "a search for a fragment's poses with the learned potential PET-MAD (89 atoms): 140 s on 16 vCPUs (AMD EPYC).", "a search for a step's saddles with the learned potential PET-MAD, 2 runs (89 to 107 atoms): 1,162 to 1,478 s each on 16 vCPUs (AMD EPYC).", "a search for a fragment's poses among spectators with the learned potential PET-MAD (107 atoms): 1,069 s on 16 vCPUs (Intel Xeon).", "rev-vdW-DF2 search for a saddle and its ends in our DFT code, with the learned potential PET-MAD choosing the steps (107 atoms): 388 s on 16 vCPUs (Intel Xeon).", "r²SCAN+rVV10 single point on a slab in our DFT code, with a search for lower electronic states, 2 runs (102 to 107 atoms): 143 to 273 s each on 16 vCPUs (AMD EPYC, Intel Xeon).", "optB88-vdW single point on a slab in our DFT code, with a search for lower electronic states, 2 runs (102 to 107 atoms): 43 to 57 s each on 16 vCPUs (AMD EPYC).", "RPBE single point on a slab in our DFT code, with a search for lower electronic states, 2 runs (102 to 107 atoms): 41 to 52 s each on 16 vCPUs (AMD EPYC, Intel Xeon).", "rev-vdW-DF2 force constants of an adsorbate by finite differences in our DFT code (107 atoms): 600 s on 16 vCPUs (Intel Xeon)."]}